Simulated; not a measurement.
{"formula": "AgRhF4", "space_group": "P2_1/c", "property": "electronic permittivity and Born charges", "method": {"name": "HSE06 perturbation theory, with the ions held, on the structure from r²SCAN", "program": "dft", "known_error": "In our tests of HSE06 on 19 crystals without moments, the electronic permittivity was typically 2% from the measured one, and at worst 35% too low."}, "notes": ["The indices and the reflectance, at normal incidence, hold well below the gap and above the vibrations, and the polarisability is by Clausius and Mossotti's relation. A single permittivity is a mean over directions, and the single index and the reflectance follow from the mean electronic permittivity. The principal indices are listed lowest first, and the birefringence is their spread.", "Tensors have x along a and y in the plane of a and b, and a Born tensor is that of the atom at its site's listed position, with a row for each direction of the field. An element's sites are numbered in the structure's order.", "The structure's stability wasn't tested in HSE06.", "The remaining notes are on the crystal's structure and ground state.", "r²SCAN puts Cu's and Ag's filled d levels too high, so such a compound's gap is typically 1 to 2 eV too narrow, and can close."], "caution": "Some of these results are doubtful; see the notes after them.", "structure": {"cell": {"a": 6.086, "b": 4.974, "c": 5.222, "beta": 95.63}, "sites": [["Ag", "2a", 0, 0, 0], ["Rh", "2d", 0.5, 0, 0.5], ["F", "4e", 0.1963, 0.1244, 0.4009], ["F", "4e", 0.3928, 0.6674, 0.3118]], "relaxed_in": "r²SCAN", "starting_structure": "a guess, made by putting other elements into another crystal's structure, and relaxing or resizing it with learned potentials"}, "values": {"electronic_permittivity": 3.35, "refractive_index": 1.83, "principal_refractive_indices": [1.79, 1.828, 1.871], "birefringence": 0.081, "reflectance_below_the_gap": 0.086, "electronic_polarisability_Å3_per_formula_unit": 8.25, "electronic_permittivity_tensor": [[3.37, 0, 0.15], [0, 3.34, 0], [0.15, 0, 3.34]], "born_charges_e": [{"site": "Ag", "mean": 1.41, "tensor": [[1.54, 0.36, 0.17], [0.28, 1.32, 0.02], [0.11, 0.02, 1.37]]}, {"site": "Rh", "mean": 2.97, "tensor": [[2.93, 0.02, 0.27], [0.35, 2.95, -0.43], [0.34, 0.18, 3.02]]}, {"site": "F1", "mean": -1.13, "tensor": [[-1.72, 0.37, -0.4], [0.52, -0.84, 0.08], [-0.4, 0, -0.83]]}, {"site": "F2", "mean": -1.06, "tensor": [[-0.51, 0.05, 0.18], [0.03, -1.3, -0.89], [0.18, -0.9, -1.37]]}]}, "ground_state": {"method": "r²SCAN", "program": "dft", "energy_above_hull_meV_per_atom": 4, "magnetic_order": "none"}, "notes_on_the_results": {"notes": ["Where the gap without exact exchange is narrow or closed, as it is here, HSE06's electronic permittivity can be far off."]}, "run_times": {"this_property": ["HSE06 single point (12 atoms, 54 k-points): 20 s on 16 vCPUs (Intel Xeon).", "HSE06 DFPT permittivity and Born charges with their ground state (12 atoms, 54 k-points, further k-points of its own for the field's response): 85 s on 16 vCPUs (Intel Xeon).", "Together these used 28 vCPU-minutes."]}}